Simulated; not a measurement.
{"formula": "YOF", "space_group": "Pnma", "property": "electronic permittivity and Born charges", "method": {"name": "HSE06 perturbation theory, with the ions held, on the structure from r²SCAN", "program": "dft", "known_error": "In our tests of HSE06 on 19 crystals without moments, the electronic permittivity was typically 2% from the measured one, and at worst 35% too low."}, "notes": ["The indices and the reflectance, at normal incidence, hold well below the gap and above the vibrations, and the polarisability is by Clausius and Mossotti's relation. A single permittivity is a mean over directions, and the single index and the reflectance follow from the mean electronic permittivity. The principal indices are listed lowest first, and the birefringence is their spread.", "Tensors have x along a and y in the plane of a and b, and a Born tensor is that of the atom at its site's listed position, with a row for each direction of the field.", "The structure's stability wasn't tested in HSE06.", "The remaining notes are on the crystal's structure and ground state.", "The gap in r²SCAN is typically 20 to 30% too narrow, by our tests."], "values": {"electronic_permittivity": 3.13, "refractive_index": 1.77, "principal_refractive_indices": [1.745, 1.766, 1.792], "birefringence": 0.046, "reflectance_below_the_gap": 0.077, "electronic_polarisability_Å3_per_formula_unit": 3.87, "electronic_permittivity_tensor": [[3.12, 0, 0], [0, 3.21, 0], [0, 0, 3.05]], "born_charges_e": [{"site": "Y", "mean": 3.72, "tensor": [[3.72, 0, 0.44], [0, 3.81, 0], [0.3, 0, 3.62]]}, {"site": "O", "mean": -2.33, "tensor": [[-2.38, 0, -0.12], [0, -2.48, 0], [-0.14, 0, -2.12]]}, {"site": "F", "mean": -1.39, "tensor": [[-1.34, 0, -0.02], [0, -1.33, 0], [-0.08, 0, -1.5]]}]}, "measured": ["Measured on YOF (orthorhombic): refractive index 1.76 (at 589 nm)."], "structure": {"cell": {"a": 7.617, "b": 3.798, "c": 5.41}, "sites": [["Y", "4c", 0.128, 0.25, 0.2118], ["O", "4c", 0.3605, 0.25, 0.4831], ["F", "4c", 0.3939, 0.25, 0.9834]], "relaxed_in": "r²SCAN", "starting_structure": "a calculated one from the Open Quantum Materials Database"}, "ground_state": {"method": "r²SCAN", "program": "dft", "energy_above_hull_meV_per_atom": 13, "magnetic_order": "none"}, "notes_on_the_results": {"notes": ["The remaining notes are on the crystal's structure and ground state.", "The crystal lies 13 meV per atom above another structure of this formula, a measured one (COD 2106385) in space group R-3m."]}, "run_times": {"this_property": ["HSE06 single point (12 atoms, 16 k-points): 9 s on 16 vCPUs (AMD EPYC).", "HSE06 DFPT permittivity and Born charges with their ground state (12 atoms, 16 k-points): 1.8 min on 16 vCPUs (AMD EPYC).", "Together these used 31 vCPU-minutes."]}}